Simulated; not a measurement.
{"formula": "BaMg3Al2", "space_group": "C2/m", "property": "optical response and colour of a metal", "method": {"name": "r²SCAN", "program": "dft", "known_error": "In our tests on 21 metals, its reflectance near 633 nm missed the measured one by 4 percentage points in the median, but by 19 to 28 in copper, TiN and AuAl₂, and in an earlier test by 38 in VN."}, "notes": ["The spectrum is that of independent particles, without local fields or spin–orbit coupling. The free electrons' damping isn't calculated, but taken as 0.1 eV. The transitions between bands are smeared by 0.1 eV, and their lifetimes, which would smooth peaks and dips, are left out.", "A reflectance is a flat surface's at normal incidence, and the colour is that of its mirror reflection in daylight. They and ε are means over polarisations. The film is free-standing and has that mean ε, and the sunlight is AM1.5G. The sphere is far smaller than the wavelength, and a value for a range is a mean over photon energy. The dip is the lowest clear local minimum from 390 to 750 nm, and its place is only rough.", "The lowest plasmon is taken as the first energy at which ε₁ rises through zero with an ε₂ under 2, or under 5 if that zero is sharp. The strongest peak of energy loss can lie far higher. Over 8 eV ε₁ often grazes zero, so the plasmon can be many eV wide, and another zero could have counted. Its energy hasn't been tested against measurement."], "structure": {"cell": {"a": 17.241, "b": 4.706, "c": 8.783, "beta": 114.16}, "sites": [["Ba", "4i", 0.154, 0, 0.0758], ["Mg", "4i", 0.0342, 0, 0.3584], ["Mg", "4i", 0.3199, 0, 0.5548], ["Mg", "4i", 0.4088, 0, 0.3248], ["Al", "4i", 0.1833, 0, 0.6694], ["Al", "4i", 0.4809, 0, 0.8418]], "relaxed_in": "r²SCAN", "starting_structure": "a calculated one from the Alexandria database"}, "values": {"unscreened_plasma_energy_of_free_electrons_eV": 3.4, "least_unscreened_plasma_energy_over_polarisations_eV": 2.48, "polarisation_of_plasmon_and_onset": "in the direction in which the crystal conducts best", "lowest_plasmon_eV": 10.57, "interband_onset_eV": null, "reflectance_percent": {"450 nm": 65, "550 nm": 59, "633 nm": 59, "650 nm": 58}, "permittivity_at_633_nm": {"ε1": -3.4, "ε2": 23}, "dip_in_reflectance": {"wavelength_nm": 690, "reflectance_percent": 58}, "interband_ε2": {"0.5 eV": 55, "0.75 eV": 34, "1 eV": 30, "1.25 eV": 26, "1.5 eV": 24, "2 eV": 22, "3 eV": 11, "5 eV": 2.5}, "plasmonic_quality_−ε1/ε2_at_633_nm": 0.15, "colour_CIELAB": {"L*": 82, "a*": 1, "b*": -5, "C*": 5}, "sunlight_absorbed_by_an_opaque_piece_percent": 38, "daylight_through_a_10_nm_film_percent": 20, "width_of_hyperbolic_range_eV": 0.0, "absorption_of_a_small_sphere_in_water_um2_per_um3": {"400 to 700 nm": 14, "700 to 1350 nm": 5.4}, "mean_interband_ε2_from_800_to_2500_nm": 31}, "ground_state": {"method": "r²SCAN", "program": "dft", "energy_above_hull_meV_per_atom": 35, "magnetic_order": "none"}, "notes_on_the_results": {"notes": ["The free electrons' plasma energy is 3.40 eV (4.0 along b, 3.5 at 5° from a and 2.5 nearly perpendicular to the ab plane). The plasmon is given for light polarised in the direction in which the crystal conducts best. That polarisation's ε₁ first rises through zero at 1.10 eV, but with an ε₂ of 24 that is too damped to count as a plasmon. The lowest zero that is sharp, or has little loss, is the plasmon at 10.57 eV.", "For light polarised in the direction in which the crystal conducts best, the ε₂ of the transitions between bands is already over 1 at 0.3 eV, the lowest energy that is looked at, so no onset is given. A clear window, in which it stays under 1 just above the plasmon, is looked for only where the plasmon lies under 5 eV.", "At 633 nm, by axis, ε is −6.8 + 23i at 28° from a, −4.3 + 22i along b and 1.0 + 23i at 52° from c. Depending on the polarisation, the reflectance runs from 56 to 62%, a contrast of 6 points.", "The absorption of a small sphere of it in water has no strong, clear peak between 0.5 and 5 eV, but rises to 206 μm² per μm³ by 5 eV. The sphere's plasmon needs ε₁ near −3.5 and a small ε₂.", "From 1.06 eV to 2.04 eV, ε₁ is negative for one polarisation and positive for another, and that is the widest of several such stretches. But to count as hyperbolic it has to be larger in size than ε₂ in both, and no such range is 0.05 eV wide. Within that stretch it comes nearest at 1.43 eV, where ε is −7.7 + 23i at 4° from a and 7.8 + 23i nearly perpendicular to the ab plane."]}, "run_times": {"this_property": ["r²SCAN single point with independent-particle optics (12 atoms, 200 k-points, 100-point k-mesh for the optics, 147 bands, k·p interpolation between the k-points): 34 s on 16 vCPUs (AMD EPYC)."]}}